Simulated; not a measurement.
{"material": "amorphous Cu₅₈.₆Zr₄₁.₄", "nominal_atomic_percent": {"Cu": 58.6, "Zr": 41.4}, "how_its_cells_were_made": "The learned potential PET-MAD-S 1.6 cooled 6 melts of about 99 atoms (starting temperature 1600 to 1800 K) at 13 to 14 K/ps, with its pressure corrected to DFT's, to 45% of their starting temperature, and then to 300 K in a few ps. VASP, in r²SCAN at one k-point, without spin, then relaxed each glass's atoms and volume at 0 K. So fast a quench leaves more disorder than a real glass has, and the composition may really crystallise or unmix.", "cell": "Number 5 of 6. One cell's values scatter about the glass's.", "atoms_in_the_cell": {"Cu": 58, "Zr": 41}, "structure": {"method": "A learned potential's quench, relaxed in r²SCAN by VASP.", "cubic_cell_side_angstrom": 11.756, "positions_angstrom": {"Cu": [[4.91, 7.23, 1.9], [2.98, 3.78, 6.04], [11.71, 1.14, 8.08], [8.44, 10.72, 11.17], [0.27, 5.21, 11.65], [10.52, 2.44, 2.95], [7.91, 8.55, 10.38], [6.6, 11.48, 0.76], [9.7, 5.7, 7.61], [6.3, 9.14, 0.77], [3.25, 8.26, 3.48], [4.03, 1.93, 7.14], [9.24, 1.1, 7.8], [3.05, 10.56, 10.23], [10.42, 7.59, 3.36], [11.38, 7.31, 1.21], [7.78, 5.85, 9.33], [11.21, 6.4, 5.86], [0.94, 3.49, 9.91], [11.74, 0.4, 2.58], [7.63, 10.96, 3.05], [6.08, 7.72, 8.73], [1.0, 7.02, 3.57], [9.06, 6.15, 1.76], [7.18, 5.78, 7.0], [11.65, 5.49, 9.07], [10.73, 3.84, 4.97], [3.25, 3.85, 8.64], [2.2, 4.16, 1.48], [2.49, 0.01, 2.95], [8.46, 8.8, 4.1], [0.92, 11.1, 4.67], [10.84, 10.5, 0.52], [1.84, 5.81, 7.35], [1.18, 5.03, 4.98], [4.43, 0.61, 11.58], [8.8, 4.09, 3.38], [5.84, 6.44, 4.46], [4.18, 7.95, 10.97], [8.11, 10.8, 8.75], [6.45, 2.3, 1.1], [3.82, 1.73, 4.7], [10.23, 9.37, 10.08], [5.89, 9.93, 7.17], [1.81, 1.32, 6.28], [7.19, 7.34, 2.58], [4.91, 1.55, 9.43], [4.01, 11.38, 8.06], [4.96, 5.74, 9.69], [6.92, 8.09, 5.95], [10.41, 10.55, 7.82], [10.05, 10.69, 3.44], [2.86, 1.84, 1.24], [6.85, 4.19, 10.98], [4.35, 3.18, 2.58], [6.02, 11.7, 4.97], [0.52, 10.74, 9.71], [4.51, 8.25, 5.72]], "Zr": [[0.14, 7.97, 8.26], [0.81, 9.46, 2.54], [10.36, 0.62, 10.28], [5.69, 9.27, 3.6], [6.59, 6.71, 11.61], [1.93, 7.98, 5.8], [5.08, 0.61, 2.61], [6.5, 4.69, 2.3], [9.15, 0.76, 1.38], [1.15, 8.64, 11.15], [1.52, 2.51, 3.72], [9.67, 3.62, 9.44], [3.5, 5.4, 3.8], [1.29, 10.65, 7.3], [0.19, 2.58, 0.61], [4.52, 5.96, 6.93], [10.78, 1.04, 5.42], [1.45, 11.67, 0.38], [8.62, 6.22, 4.83], [7.34, 1.53, 10.44], [9.07, 3.73, 0.52], [0.41, 3.57, 7.16], [2.33, 5.94, 9.98], [3.57, 10.85, 5.4], [5.78, 3.55, 5.19], [7.89, 1.73, 4.02], [9.93, 6.65, 10.81], [5.77, 10.39, 10.03], [3.43, 8.67, 8.38], [6.04, 3.69, 8.4], [8.98, 8.9, 1.39], [8.71, 8.18, 7.88], [6.55, 0.92, 7.34], [2.34, 1.3, 9.43], [10.89, 9.1, 5.49], [8.67, 3.37, 6.52], [8.34, 10.77, 5.85], [3.66, 9.81, 1.14], [11.36, 5.01, 2.65], [2.42, 6.7, 1.26], [4.26, 3.65, 11.49]]}}, "density": {"method": "The volume that VASP's r²SCAN gave after the learned potential's quench.", "known_error": "Against 31 measured amorphous metals it was 3% high on average, and its root-mean-square error in a change was 9%.", "g_per_cm3": 7.59}, "resistivity": {"method": "Calculated by the Kubo–Greenwood formula, in r²SCAN without spin, by our plane-wave PAW DFT code, at 500 eV on a shifted 3×3×3 mesh. The formula's delta function is broadened to a half-width of 0.1 eV at 1/e of its height. The conductivity is averaged over the axes. The structure is VASP's relaxed one, with no thermal motion, so the temperature enters only by the Fermi function. Spin–orbit coupling, localisation beyond the cell, and a real sample's impurities, voids and surfaces are left out.", "known_error": "It narrowly missed our bar on 93 measured amorphous metals with under 40% of Mn, Fe and Co. It was about 10% low on average, and the root-mean-square error of the logarithm was 26% (32% among films), against 53% for one constant. By a split made afterwards, the 71 that are based on transition metals give 21% against 28%, with 83% of clearly different pairs in the right order, where our bar is 85%. All ten that measure over 300 µΩ cm came out at 0.4 to 0.7 of that. Only one of the 93 held nitrogen, and none was a boride or phosphide of an early transition metal.", "at_300_k_microohm_cm": 177.0, "at_other_broadenings_microohm_cm": {"0.05 eV": 192.0, "0.2 eV": 172.0, "0.4 eV": 164.0}, "notes_on_the_results": {"cautions": ["Among the checked alloys that were calculated at 100 to 200 µΩ cm, one constant did as well as this method (22%), so a small difference from another such alloy may not be real."]}}, "density_of_states": {"method": "Our sums over the same levels, in r²SCAN without spin, by our plane-wave PAW DFT code, each broadened by exp(−x²/s²) with s = 0.15 eV, and counting both spins.", "known_error": "It wasn't checked against measurements. A measured Sommerfeld coefficient is larger than the bare one, by the electrons' coupling to vibrations and spins.", "at_the_fermi_level_per_ev_and_atom": 0.72}, "run_times": ["r²SCAN ground state and Kubo–Greenwood sums in our DFT code (99 atoms): 352 s on 16 vCPUs (AMD EPYC)."]}